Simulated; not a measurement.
{"formula": "Ni7Al", "space_group": "Fm-3m", "property": "relaxed structure and formation energy", "method": {"name": "r²SCAN", "program": "dft", "known_error": "On magnetic metals in our tests, it missed measured formation enthalpies by 0.08 eV per atom and volumes by 2% on average. Its competing phases and elements may have used one too. Put on one zero, their energies agreed within 0.13 meV per atom in nine of ten, but about one magnetic run in fifty ended in another state."}, "notes": ["A learned potential took the relaxation's first steps, and DFT finished it. No distortion of lower symmetry was looked for, except any that an order of spins or orbitals brings, so the crystal may be unstable against one.", "The hull is built from a list of measured and predicted phases of these elements, in the same method. Most of those were relaxed by a learned potential and then loosely by DFT, which in a few left the potential's cell as it was.", "In our tests the cohesive energies of 22 transition metals missed by 0.4 eV per atom on average, and a compound carries its elements' errors in proportion.", "The states at the Fermi level are averaged over about 0.1 eV.", "A label such as Ni1 counts that element's sites, in the structure's order.", "The formation energy is relative to ferromagnetic fcc Ni and fcc Al.", "r²SCAN can give a metal moments that are too large, or that the real one lacks, and can choose the wrong order."], "structure": {"cell": {"a": 7.008}, "sites": [["Ni", "4a", 0, 0, 0], ["Ni", "24d", 0, 0.25, 0.25], ["Al", "4b", 0.5, 0.5, 0.5]], "relaxed_in": "r²SCAN", "before_relaxation": {"source": "a calculated one from the Alexandria database", "space_group": "Fm-3m", "cell": {"a": 7.082}, "sites": [["Ni", "4a", 0, 0, 0], ["Ni", "24d", 0, 0.25, 0.25], ["Al", "4b", 0.5, 0.5, 0.5]]}}, "values": {"formation_energy_eV_per_atom": -0.189, "energy_above_hull_meV_per_atom": 23, "cohesive_energy_eV_per_atom": 4.71, "band_gap_eV": 0.0, "states_at_fermi_level_per_eV_per_atom": 1.03, "unenhanced_sommerfeld_coefficient_mJ_per_K2_per_mol_of_atoms": 2.42, "density_g_per_cm3": 8.45, "volume_Å3_per_atom": 10.75, "magnetic_order": "ferromagnetic", "kind_of_order_is_decided_in_this_method": true, "net_moment_μB_per_formula_unit": 3.98, "dimensions_of_bonding": 3, "is_polar": false, "nearest_neighbours_Å": {"Ni–Al": 2.48, "Ni–Ni": 2.48}, "neighbours": {"Ni1": "12 Ni at 2.48 Å [cuboctahedron]", "Ni2": "10 Ni at 2.48 Å and 2 Al at 2.48 Å [cuboctahedron]", "Al": "12 Ni at 2.48 Å [cuboctahedron]"}, "lowest_mixture_of_other_formulas": [{"formula": "Ni3Al", "space_group": "Pm-3m", "share_of_atoms": 0.5, "formation_energy_eV_per_atom": -0.424, "structure_is_from": "the Materials Project"}, {"formula": "Ni", "share_of_atoms": 0.5}], "energy_above_that_mixture_meV_per_atom": 23}, "notes_on_the_results": {"notes": ["Another structure of this formula, one from Alexandria in space group I4/mmm, lies 6 meV per atom below the crystal. That structure has a formation energy of −0.196 eV per atom and 10.8 Å³ per atom, and is listed with 8 atoms in its primitive cell. On its own mesh of k-points, that structure's gap is zero in r²SCAN."]}, "run_times": {"relaxation_and_ground_state": ["The learned potential PET-OMat, first guess at the structure, which DFT may not use (8 atoms): 7 s on 4 vCPUs (Intel Xeon).", "r²SCAN single point, 5 runs: from 8 s (8 atoms, 5×5×5 k-mesh, spin-polarised) to 25 s (16 atoms, 256 k-points, spin-polarised, light settings) on 4 vCPUs (AMD EPYC), summing to 70 s.", "r²SCAN single point, 2 runs (16 atoms, 256 k-points, spin-polarised, light settings): 11 to 18 s each on 16 vCPUs (AMD EPYC).", "r²SCAN relaxation (8 atoms, 432 k-points, spin-polarised, 5 steps): 12 s on 4 vCPUs (AMD EPYC).", "r²SCAN relaxation, 3 runs (16 atoms, spin-polarised): from 18 s (500 k-points, 4 steps) to 22 s (256 k-points, 4 steps) on 16 vCPUs (AMD EPYC), summing to 62 s.", "r²SCAN single point, 6 runs (spin-polarised, light settings): from 19 s (8 atoms, 8×8×8 k-mesh) to 3.3 min (16 atoms, 256 k-points) on 4 vCPUs (AMD EPYC), summing to 9.3 min.", "r²SCAN single point with band energies (8 atoms, 1,024 k-points, bands at 96 k-points, spin-polarised): 19 s on 4 vCPUs (AMD EPYC).", "Together these used 69 vCPU-minutes."]}}